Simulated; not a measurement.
{"material": "amorphous SiO₂/largely crystalline HfO₂ with an oxide layer of 50% La and 50% U", "family": "dipole layers between amorphous silica and largely crystalline hafnia", "design": {"dopant": "U", "codopant": "La", "share": 50}, "added_cations_1e14_per_cm2": {"La": 3.63, "U": 3.63}, "method": "Learned potentials made this structure. NEP89 quenched the two films, and PET-MAD relaxed them, and then, with every mass set to 25 u, melted the middle of the stack at 5000 K, held it at 3200 K for 4.5 ps, cooled it to 1400 K in 9 ps and then to 100 K, and relaxed it. r²SCAN at 500 eV (PAW, Γ point, dipole correction) then relaxed it for up to 12 steps, towards 0.12 eV/Å. Atoms tagged 0 stayed where the potentials put them, and those tagged 2 moved as one body. The undoped stacks' and crystalline oxides' values were calculated beforehand in the DFT code, with the same PAW files. A threshold shift is the vacuum step of a blank, which is the same stack with a layer of HfO₂, less this stack's.", "check_against_measurements": "This method missed its check: for six elements, differences between mean shifts were 0.32 V off, where 0.25 was allowed and predicting no change gives 0.44. That supports a large change's direction, and not its size. The other quantities are unchecked. No measured shift was compared for U.", "limits": "There is no silicon channel, gate metal or fixed charge, and the layer was put at the interface by hand. The potentials have no explicit long-range electrostatics. PET-MAD's energies favour large dipoles more than r²SCAN's do, so it probably exaggerates differences between layers. The slab's free faces can set its gap. The melt's height is fixed by an assumed volume for each oxide, which the added thickness mostly repeats.", "note": "This is one small glass. Its step scatters from glass to glass by 0.6 to 1.2 V, depending on the layer, so only the mean of many is a prediction. A state's shares are as the DFT code divides it among the atoms, and another division would give other shares.", "zero_of_the_shifts": "The blank only adds HfO₂ to HfO₂, which should shift nothing, yet its vacuum step lies 0.26 ± 0.05 V from that of the stack with no layer, for an unknown cause. So the zero of these shifts is unsure by about that much, and those from the blank were mostly more negative than the measured ones.", "threshold_shift_of_all_cells_V": {"mean": -0.339, "standard_error": 0.064, "cells": 125, "mean_from_the_stack_with_no_layer": -0.081}, "r2SCAN": {"vacuum_step_hafnia_less_silica_eV": -0.735, "slab_gap_eV": 1.849, "highest_filled_state_shares": {"O": 0.95, "Si": 0.0, "Hf": 0.05, "U": 0.0, "La": 0.0}, "lowest_empty_state_shares": {"O": 0.1, "Si": 0.0, "Hf": 0.0, "U": 0.9, "La": 0.0}, "threshold_shift_V": -0.531, "largest_force_left_eV_per_angstrom": 0.106, "dopants": {"La": {"effective_coordination_number": 5.09, "oxygen_bond_angstrom": 2.419, "share_of_its_oxygens_on_Si": 0.62, "share_of_its_oxygens_on_Hf": 0.33}, "U": {"effective_coordination_number": 4.05, "oxygen_bond_angstrom": 1.968, "share_of_its_oxygens_on_Si": 0.06, "share_of_its_oxygens_on_Hf": 0.59}}, "Si_O_Si_bridges": 41, "oxygens_on_one_Si": 14, "O_O_bonds": 0}, "structure_from_the_learned_potentials": {"cell_angstrom": [10.5, 10.5, 30.0], "elements": "O O Si O O O O O O Si Si O Si Si Si O O O Si O O O Si O O O Si Si O O Si O O O Si O Si O O Si O O O O O Si O Si O Si Si O O Si Si Si O O O O O Si O O O O Si Si O O O O Hf O O Hf Hf O O Hf O O O Hf O O O O O O O O O Hf O O O Hf Hf O O Hf O Hf O O Hf O Hf O Hf O O O Hf O Hf Hf O O O O O Hf Hf O Hf Hf Hf Hf O O O O O O Hf O O O O Hf O O O O U La O U O U La O O O O O O O O La La O O U O O O O", "tags": "01111011100000101111101111100001011011100010001001100011011011101101010121122121111122211211222211222111122221212111122222112112111111221122222211111111111111111111111111", "positions_angstrom": [[4.499, 5.243, 8.117], [1.962, 2.761, 9.874], [7.32, 4.574, 11.249], [6.748, 4.763, 12.742], [4.287, 8.746, 12.12], [5.368, 9.921, 7.947], [6.172, 4.738, 10.123], [8.567, 0.606, 10.299], [0.017, 6.621, 10.142], [0.792, 3.009, 8.767], [7.914, 2.068, 6.493], [8.447, 5.785, 8.626], [2.76, 0.124, 5.753], [0.438, 2.083, 5.982], [8.925, 6.741, 9.868], [2.792, 8.955, 5.339], [2.294, 8.491, 14.721], [8.605, 8.337, 9.884], [5.56, 9.289, 15.889], [8.171, 6.005, 11.135], [10.227, 1.699, 11.962], [0.823, 3.657, 5.598], [3.646, 8.053, 10.81], [5.652, 1.03, 9.929], [9.11, 3.824, 17.003], [8.066, 3.159, 11.182], [2.435, 3.72, 11.132], [3.788, 9.513, 8.14], [1.086, 4.467, 8.049], [6.609, 2.054, 5.488], [2.963, 7.455, 6.17], [4.656, 6.967, 10.128], [4.731, 3.863, 5.863], [7.286, 3.115, 14.78], [4.746, 5.383, 9.706], [4.02, 1.155, 5.334], [0.91, 6.365, 11.464], [10.017, 9.589, 11.834], [4.19, 3.06, 14.964], [8.201, 5.135, 7.169], [9.337, 1.757, 5.74], [6.716, 5.608, 6.6], [1.957, 0.177, 11.934], [8.079, 3.522, 7.197], [2.84, 0.066, 7.372], [6.01, 0.874, 8.362], [3.637, 4.596, 10.517], [5.057, 2.26, 6.02], [9.622, 5.495, 6.399], [9.192, 2.046, 10.77], [7.368, 4.606, 14.28], [3.342, 8.028, 7.647], [1.396, 0.926, 5.292], [5.08, 5.308, 6.588], [0.454, 0.291, 12.512], [9.882, 6.5, 14.275], [7.493, 1.018, 7.684], [1.263, 4.79, 11.504], [5.177, 8.185, 14.743], [1.676, 6.366, 6.187], [2.276, 7.292, 11.353], [8.302, 8.293, 16.183], [9.9, 2.859, 9.553], [4.261, 6.503, 5.789], [3.464, 9.342, 9.766], [7.349, 9.34, 11.933], [0.707, 5.04, 6.536], [8.62, 9.611, 10.991], [0.707, 1.94, 7.565], [0.138, 6.776, 12.838], [5.08, 1.998, 7.633], [8.874, 7.764, 14.69], [9.152, 4.719, 23.169], [2.207, 2.064, 20.272], [2.01, 4.344, 16.811], [3.901, 2.132, 24.274], [7.401, 2.133, 24.276], [7.666, 7.827, 20.05], [5.65, 6.081, 24.649], [2.216, 8.767, 19.508], [2.124, 10.16, 21.068], [0.634, 3.252, 14.491], [5.61, 6.562, 19.062], [5.63, 8.714, 19.328], [0.397, 8.856, 22.893], [9.153, 3.277, 24.698], [3.9, 8.855, 22.89], [3.866, 9.996, 19.057], [5.321, 8.498, 17.302], [3.904, 6.133, 22.69], [2.214, 1.803, 16.578], [9.145, 10.241, 20.903], [7.395, 8.854, 22.891], [9.145, 9.968, 23.176], [7.398, 6.135, 22.69], [9.146, 0.833, 24.648], [9.164, 2.266, 20.488], [0.512, 5.891, 20.382], [5.648, 9.971, 23.179], [7.405, 3.605, 22.882], [2.15, 3.274, 24.692], [0.477, 0.984, 20.451], [0.542, 10.045, 19.034], [5.553, 3.604, 19.223], [9.184, 5.181, 20.977], [0.401, 6.136, 22.689], [5.653, 4.721, 23.167], [5.649, 0.836, 24.655], [0.397, 7.378, 24.279], [9.415, 9.016, 17.125], [3.899, 7.379, 24.279], [7.583, 7.118, 17.002], [9.144, 8.523, 24.703], [7.225, 2.138, 18.64], [2.267, 2.957, 18.339], [4.235, 2.088, 18.593], [7.349, 5.978, 20.554], [0.399, 2.132, 24.272], [2.148, 6.079, 24.645], [3.903, 3.603, 22.88], [2.149, 0.832, 24.646], [0.396, 0.884, 22.689], [0.289, 1.894, 18.472], [7.323, 0.94, 20.423], [7.395, 7.379, 24.28], [0.018, 6.41, 18.106], [3.858, 5.981, 20.499], [2.148, 9.966, 23.174], [5.72, 6.227, 16.897], [3.962, 0.975, 20.43], [2.164, 5.096, 21.186], [5.705, 10.118, 20.98], [5.662, 2.157, 20.73], [7.337, 10.022, 18.965], [3.906, 0.884, 22.691], [2.148, 8.522, 24.701], [9.222, 8.936, 19.257], [5.61, 4.924, 21.042], [7.396, 0.885, 22.692], [0.401, 3.604, 22.878], [5.646, 8.526, 24.708], [2.152, 4.718, 23.167], [9.149, 6.081, 24.647], [5.651, 3.279, 24.694], [1.928, 8.47, 17.481], [4.577, 6.282, 12.96], [3.3, 7.172, 13.951], [4.056, 0.694, 11.565], [0.187, 7.879, 20.249], [1.698, 6.382, 17.155], [4.014, 7.975, 20.443], [9.196, 3.309, 18.726], [0.984, 10.361, 16.289], [2.538, 5.303, 14.107], [7.46, 4.591, 19.174], [0.678, 4.219, 19.196], [8.882, 5.245, 14.102], [2.278, 6.682, 19.273], [4.888, 0.2, 15.684], [0.498, 6.452, 15.408], [6.469, 5.728, 15.042], [6.049, 2.076, 16.312], [6.662, 7.537, 13.015], [3.689, 4.442, 19.154], [7.207, 9.43, 15.706], [2.378, 3.221, 14.763], [3.66, 6.462, 16.375], [5.673, 4.265, 17.265], [2.947, 2.824, 12.359], [0.459, 0.242, 14.13]]}, "structure_after_r2SCAN": {"cell_angstrom": [10.5, 10.5, 30.0], "elements": "O O Si O O O O O O Si Si O Si Si Si O O O Si O O O Si O O O Si Si O O Si O O O Si O Si O O Si O O O O O Si O Si O Si Si O O Si Si Si O O O O O Si O O O O Si Si O O O O Hf O O Hf Hf O O Hf O O O Hf O O O O O O O O O Hf O O O Hf Hf O O Hf O Hf O O Hf O Hf O Hf O O O Hf O Hf Hf O O O O O Hf Hf O Hf Hf Hf Hf O O O O O O Hf O O O O Hf O O O O U La O U O U La O O O O O O O O La La O O U O O O O", "tags": "01111011100000101111101111100001011011100010001001100011011011101101010121122121111122211211222211222111122221212111122222112112111111221122222211111111111111111111111111", "positions_angstrom": [[4.499, 5.243, 8.117], [1.974, 2.755, 9.848], [7.343, 4.516, 11.191], [6.72, 4.7, 12.66], [4.35, 8.713, 12.077], [5.368, 9.921, 7.947], [6.208, 4.706, 10.057], [8.61, 0.574, 10.236], [0.056, 6.602, 10.102], [0.792, 3.009, 8.767], [7.914, 2.068, 6.493], [8.447, 5.785, 8.626], [2.76, 0.124, 5.753], [0.438, 2.083, 5.982], [8.962, 6.716, 9.854], [2.792, 8.955, 5.339], [2.269, 8.474, 14.691], [8.618, 8.301, 9.882], [5.63, 9.374, 15.69], [8.216, 5.941, 11.109], [10.288, 1.681, 11.874], [0.823, 3.657, 5.598], [3.686, 8.039, 10.77], [5.689, 1.033, 9.929], [9.35, 3.955, 16.85], [8.054, 3.084, 11.156], [2.455, 3.713, 11.09], [3.788, 9.513, 8.14], [1.086, 4.467, 8.049], [6.609, 2.054, 5.488], [2.963, 7.455, 6.17], [4.722, 6.952, 10.128], [4.731, 3.863, 5.863], [7.376, 3.118, 14.703], [4.778, 5.367, 9.693], [4.02, 1.155, 5.334], [0.949, 6.36, 11.427], [10.082, 9.576, 11.765], [4.256, 3.272, 14.845], [8.201, 5.135, 7.169], [9.337, 1.757, 5.74], [6.716, 5.608, 6.6], [2.022, 0.144, 11.867], [8.079, 3.522, 7.197], [2.84, 0.066, 7.372], [6.01, 0.874, 8.362], [3.664, 4.596, 10.508], [5.057, 2.26, 6.02], [9.622, 5.495, 6.399], [9.213, 2.013, 10.721], [7.405, 4.6, 14.176], [3.342, 8.028, 7.647], [1.396, 0.926, 5.292], [5.08, 5.308, 6.588], [0.517, 0.282, 12.425], [9.843, 6.556, 14.164], [7.493, 1.018, 7.684], [1.293, 4.782, 11.479], [5.315, 8.186, 14.617], [1.676, 6.366, 6.187], [2.321, 7.278, 11.305], [8.345, 8.432, 15.995], [9.89, 2.885, 9.529], [4.261, 6.503, 5.789], [3.487, 9.331, 9.756], [7.402, 9.348, 11.912], [0.707, 5.04, 6.536], [8.667, 9.597, 10.961], [0.707, 1.94, 7.565], [0.176, 6.816, 12.777], [5.08, 1.998, 7.633], [8.827, 7.844, 14.489], [9.321, 4.795, 22.954], [2.366, 2.136, 20.078], [2.102, 4.473, 16.672], [4.07, 2.208, 24.06], [7.57, 2.209, 24.062], [7.905, 7.869, 19.849], [5.819, 6.157, 24.435], [2.375, 8.833, 19.326], [2.288, 10.242, 20.858], [0.679, 3.27, 14.395], [5.769, 6.664, 18.887], [5.786, 8.801, 19.112], [0.566, 8.931, 22.678], [9.322, 3.352, 24.484], [4.069, 8.93, 22.675], [4.012, 10.08, 18.855], [5.366, 8.634, 17.122], [4.074, 6.209, 22.476], [2.357, 1.936, 16.415], [9.324, 10.278, 20.677], [7.564, 8.929, 22.677], [9.314, 10.043, 22.962], [7.568, 6.21, 22.476], [9.315, 0.909, 24.434], [9.315, 2.309, 20.308], [0.667, 6.016, 20.222], [5.817, 10.047, 22.964], [7.574, 3.68, 22.668], [2.319, 3.35, 24.478], [0.623, 1.046, 20.248], [0.703, 10.138, 18.798], [5.731, 3.675, 19.048], [9.348, 5.226, 20.75], [0.57, 6.211, 22.475], [5.822, 4.797, 22.953], [5.818, 0.912, 24.441], [0.566, 7.454, 24.064], [9.521, 9.117, 16.891], [4.068, 7.455, 24.064], [7.621, 7.275, 16.831], [9.314, 8.598, 24.489], [7.407, 2.212, 18.435], [2.427, 3.064, 18.192], [4.408, 2.157, 18.383], [7.517, 6.049, 20.345], [0.568, 2.207, 24.058], [2.318, 6.155, 24.431], [4.072, 3.679, 22.666], [2.318, 0.908, 24.431], [0.566, 0.96, 22.475], [0.442, 2.015, 18.296], [7.502, 0.991, 20.201], [7.564, 7.454, 24.066], [0.021, 6.618, 18.102], [4.02, 6.058, 20.297], [2.318, 10.042, 22.959], [5.783, 6.311, 16.722], [4.125, 1.044, 20.231], [2.323, 5.187, 20.975], [5.861, 10.174, 20.767], [5.837, 2.21, 20.53], [7.502, 10.061, 18.761], [4.076, 0.96, 22.477], [2.318, 8.598, 24.487], [9.433, 8.942, 19.036], [5.778, 4.995, 20.827], [7.565, 0.96, 22.478], [0.57, 3.68, 22.664], [5.815, 8.601, 24.493], [2.322, 4.794, 22.953], [9.318, 6.157, 24.433], [5.82, 3.354, 24.479], [1.978, 8.494, 17.314], [4.571, 6.228, 12.963], [3.368, 7.229, 13.905], [4.146, 0.687, 11.61], [0.464, 8.028, 20.137], [1.695, 6.462, 17.003], [4.146, 8.05, 20.235], [9.364, 3.428, 18.569], [1.082, 10.464, 16.161], [2.376, 5.456, 14.094], [7.613, 4.682, 18.946], [0.855, 4.372, 18.976], [8.883, 5.285, 13.915], [2.436, 6.736, 19.039], [4.898, 0.24, 15.371], [0.3, 6.505, 15.43], [6.544, 5.754, 14.914], [6.038, 2.113, 16.179], [6.718, 7.463, 12.85], [3.859, 4.494, 18.987], [7.266, 9.613, 15.58], [2.428, 3.334, 14.64], [3.736, 6.552, 16.212], [5.787, 4.353, 17.105], [2.969, 2.816, 12.315], [0.509, 0.279, 14.038]]}, "run_times": ["melt and quench of 2 cells with the learned potential PET-MAD, 64 runs (170 atoms): 2,102 to 7,234 s each on 4 vCPUs (AMD EPYC, Intel Xeon).", "r²SCAN relaxation, 128 runs (170 atoms): 391 to 4,549 s each on 16 vCPUs (AMD EPYC, Intel Xeon).", "HSE06 single point, 4 runs (170 atoms): 601 to 2,364 s each on 16 vCPUs (AMD EPYC, Intel Xeon)."]}